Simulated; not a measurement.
{"formula": "CaPd2In2", "space_group": "P2_1/m", "property": "optical response and colour of a metal", "method": {"name": "r²SCAN", "program": "dft", "known_error": "In our tests on 21 metals, its reflectance near 633 nm missed the measured one by 4 percentage points in the median, but by 19 to 28 in copper, TiN and AuAl₂, and in an earlier test by 38 in VN."}, "notes": ["The spectrum is that of independent particles, without local fields or spin–orbit coupling. The free electrons' damping isn't calculated, but taken as 0.1 eV. The transitions between bands are smeared by 0.1 eV, and their lifetimes, which would smooth peaks and dips, are left out.", "A reflectance is a flat surface's at normal incidence, and the colour is that of its mirror reflection in daylight. They and ε are means over polarisations. The film is free-standing and has that mean ε, and the sunlight is AM1.5G. The sphere is far smaller than the wavelength, and a value for a range is a mean over photon energy.", "The lowest plasmon is taken as the first energy at which ε₁ rises through zero with an ε₂ under 2, or under 5 if that zero is sharp. The strongest peak of energy loss can lie far higher. Over 8 eV ε₁ often grazes zero, so the plasmon can be many eV wide, and another zero could have counted. Its energy hasn't been tested against measurement."], "structure": {"cell": {"a": 5.218, "b": 4.721, "c": 9.043, "beta": 103.09}, "sites": [["Ca", "2e", 0.1889, 0.25, 0.2656], ["Pd", "2e", 0.1203, 0.25, 0.9111], ["Pd", "2e", 0.6892, 0.25, 0.5216], ["In", "2e", 0.2355, 0.25, 0.6304], ["In", "2e", 0.6473, 0.25, 0.9641]], "relaxed_in": "r²SCAN", "starting_structure": "a calculated one from the Alexandria database"}, "values": {"unscreened_plasma_energy_of_free_electrons_eV": 4.79, "least_unscreened_plasma_energy_over_polarisations_eV": 3.65, "polarisation_of_plasmon_and_onset": "in the direction in which the crystal conducts best", "lowest_plasmon_eV": 11.12, "interband_onset_eV": null, "reflectance_percent": {"450 nm": 46, "550 nm": 54, "633 nm": 61, "650 nm": 62}, "permittivity_at_633_nm": {"ε1": -6.9, "ε2": 13}, "interband_ε2": {"0.5 eV": 60, "0.75 eV": 35, "1 eV": 21, "1.25 eV": 20, "1.5 eV": 18, "2 eV": 12, "3 eV": 9.4, "5 eV": 4.8}, "plasmonic_quality_−ε1/ε2_at_633_nm": 0.54, "colour_CIELAB": {"L*": 79, "a*": 4, "b*": 8, "C*": 9}, "sunlight_absorbed_by_an_opaque_piece_percent": 38, "daylight_through_a_10_nm_film_percent": 38, "width_of_hyperbolic_range_eV": 0.0, "absorption_of_a_small_sphere_in_water_um2_per_um3": {"400 to 700 nm": 24, "700 to 1350 nm": 6.1}, "mean_interband_ε2_from_800_to_2500_nm": 28}, "ground_state": {"method": "r²SCAN", "program": "dft", "energy_above_hull_meV_per_atom": 45, "magnetic_order": "none"}, "notes_on_the_results": {"notes": ["The free electrons' plasma energy is 4.79 eV (5.7 at 5° from a, 4.9 along b and 3.7 nearly perpendicular to the ab plane). The plasmon is given for light polarised in the direction in which the crystal conducts best. With the transitions between bands, the lowest plasmon lies at 11.12 eV, where that polarisation's ε₁ rises through zero and ε₂, with the free electrons' part, is 1.0.", "For light polarised in the direction in which the crystal conducts best, the ε₂ of the transitions between bands is already over 1 at 0.3 eV, the lowest energy that is looked at, so no onset is given. A clear window, in which it stays under 1 just above the plasmon, is looked for only where the plasmon lies under 5 eV.", "At 633 nm, by axis, ε is −11 + 10i at 32° from a, −5.8 + 13i at 45° from c and −3.6 + 15i along b. Depending on the polarisation, the reflectance runs from 54 to 70%, a contrast of 16 points.", "The absorption of a small sphere of it in water has no strong, clear peak between 0.5 and 5 eV, but rises to 93 μm² per μm³ by 5 eV. The sphere's plasmon needs ε₁ near −3.5 and a small ε₂.", "From 5.32 eV to 6.37 eV, ε₁ is negative for one polarisation and positive for another, and that is the widest of several such stretches. But to count as hyperbolic it has to be larger in size than ε₂ in both, and no such range is 0.05 eV wide. Within that stretch it comes nearest at 5.52 eV, where ε is −1.5 + 3.1i at 21° from a and 0.49 + 4.6i at 34° from c."]}, "run_times": {"this_property": ["r²SCAN single point with independent-particle optics (10 atoms, 280 k-points, 140-point k-mesh for the optics, 166 bands, k·p interpolation between the k-points): 57 s on 16 vCPUs (AMD EPYC)."]}}